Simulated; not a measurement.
{"formula": "Ca2IrSn2", "space_group": "C2/m", "property": "orbital make-up of the electronic states", "method": {"name": "r²SCAN, with Löwdin's projections of the states", "program": "our DFT code", "known_error": "In our tests on 61 crystals, our DFT code and VASP agreed within 0.05 eV on a centre and 1 point on a share nine times in ten, but another choice of orbitals often changes a share by 10 to 60% of itself, and typically moves a centre by 0.1 eV, or by 0.3 for an early metal's d and 0.7 for a metal's p."}, "notes": ["Our DFT code projects the states on free atoms' orbitals, made orthogonal by Löwdin's method, and our own script averages over energy, so counts and shares are approximate.", "A shell's centre is the mean energy of the middle 80% of its filled states, over all its element's atoms, and its marks are the means around their 10% and 90% points. Its count includes its share of the bonds, so a formally empty shell has one too.", "Energies are from the Fermi level, and states are counted down to −12 eV, or −17 for Sn 5s and Sn 5p. A shell may have gaps between its marks, so its centre is a mean and needn't be a level. Weight in a distant band can pull a mark far out, and the centre too.", "Densities of states are of both spins, and are converged to about 5%, except beside narrow peaks and in dips. Those at the Fermi level are averaged over about 0.1 eV, so beside a steep edge they take in its tail.", "The rest of the states lies in shells that aren't named, such as most elements' outer s, or in no orbital, as between the atoms. Most metals' empty p shells aren't projected on, so their neighbours' counts and shares take in part of that weight.", "The empty d shell of Ca is projected on for the shares, and not for the counts.", "The d shell of Ca is wide enough to take in part of the neighbours' states, so its weight at the Fermi level can be too high.", "These states are calculated without spin–orbit coupling, which would split Ir 5d and Sn 5p."], "structure": {"cell": {"a": 11.152, "b": 4.575, "c": 11.128, "beta": 116.39}, "sites": [["Ca", "4i", 0.0042, 0, 0.1688], ["Ca", "4i", 0.1871, 0, 0.6172], ["Ir", "4i", 0.2818, 0, 0.1631], ["Sn", "4i", 0.3336, 0, 0.9442], ["Sn", "4i", 0.4814, 0, 0.622]], "relaxed_in": "r²SCAN", "starting_structure": "a calculated one from the Open Quantum Materials Database"}, "values": {"filled_shells": {"Ir 5d": {"electrons_per_atom": 8.4, "centre_eV": -2.28, "lower_mark_eV": -3.8, "upper_mark_eV": -0.9}, "Sn 5s": {"electrons_per_atom": 1.6, "centre_eV": -7.42, "lower_mark_eV": -9.0, "upper_mark_eV": -3.3}, "Sn 5p": {"electrons_per_atom": 3.3, "centre_eV": -2.38, "lower_mark_eV": -4.9, "upper_mark_eV": -0.5}}, "states_at_the_fermi_level_per_eV_per_atom": 0.53, "mean_states_per_eV_per_atom_in_ranges_from_the_fermi_level": {"−1.5 to 0 eV": 0.64, "−0.3 to 0 eV": 0.55, "0 to 0.3 eV": 0.52, "0 to 1.5 eV": 0.4}, "shares_at_the_fermi_level_percent": {"Sn 5p": 40, "Ca 3d": 26, "Ir 5d": 22, "Sn 5s": 2, "the rest": 10}, "states_at_the_fermi_level_per_eV_per_atom_of_its_element": {"Ca 3d": 0.34, "Ir 5d": 0.59, "Sn 5s": 0.03, "Sn 5p": 0.53}}, "ground_state": {"method": "r²SCAN", "program": "our DFT code", "energy_above_hull_meV_per_atom": 2, "magnetic_order": "none"}, "notes_on_the_results": {"notes": ["Within 1.5 eV of the Fermi level the density of states, per eV and atom and averaged over about 0.1 eV, is highest (0.84) at −0.80 eV. Within 1.5 eV of the Fermi level it is lowest (0.29) at +1.20 eV."]}, "run_times": {"this_property": ["Our DFT code, r²SCAN single point with density of states, 2 runs (10 atoms, 9×9×9 k-mesh, 16×16×16 k-mesh for the density of states): 2.0 to 2.4 min each on 16 vCPUs (AMD EPYC).", "Of these, the runs added for the analysis of the shells (methods run: r²SCAN) used 38 vCPU-minutes.", "Of these, the runs added for the analysis of the Fermi level (methods run: r²SCAN) used 32 vCPU-minutes.", "A calculation may also rest on runs that weren't added for it."]}}